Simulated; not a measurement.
{"formula": "Ca2SiO4", "space_group": "P2_1/m", "property": "infrared spectrum", "method": {"name": "r²SCAN, from the harmonic vibrations at Γ and the Born charges", "program": "dft", "known_error": "In our tests of r²SCAN on 200 measured infrared and Raman lines of 41 crystals, half of the frequencies were within 1.6% and nine in ten within 7%, soft ones worst, but no intensity was compared with a measurement."}, "notes": ["By symmetry, the optical modes are 11Ag + 7Bg, seen in Raman spectra alone; and 9Au + 12Bu, seen in infrared spectra alone.", "Only a few kinds of bond are examined in naming a mode's motion, so it may also stretch others.", "The lines are at their harmonic, transverse frequencies, and a negative one is imaginary. Stability away from Γ wasn't calculated. Intensities are areas, averaged over directions and for a mole of the formula as it's written. A relative one has the largest as 100, and is null where symmetry forbids the line. Brackets give the direction of the field that is absorbed. Only the main shares of the kinetic energy are given.", "The remaining notes are on the crystal's structure and ground state.", "The gap in r²SCAN is typically 20 to 30% too narrow, by our tests."], "caution": "Some of these results are doubtful; see the notes after them.", "values": {"infrared_active_lines": 21, "strongest_line_cm-1": null, "as_calculated_for_the_unstable_structure": {"strongest_line_cm-1": 930, "its_intensity_km_per_mol": 853, "total_intensity_km_per_mol": 4626, "highest_polar_longitudinal_frequency_cm-1": 1025, "lines": [{"frequency_cm-1": -74, "symmetry": "Bu (⊥ b)", "relative_intensity": 31, "raman_active": false, "kinetic_energy": "O 62%, Ca 35%"}, {"frequency_cm-1": 75, "symmetry": "Ag", "relative_intensity": null, "raman_active": true, "kinetic_energy": "Ca 83%, O 17%"}, {"frequency_cm-1": 81, "symmetry": "Bg", "relative_intensity": null, "raman_active": true, "kinetic_energy": "O 43%, Ca 41%, Si 16%"}, {"frequency_cm-1": 93, "symmetry": "Au (∥ b)", "relative_intensity": 0, "raman_active": false, "kinetic_energy": "O 93%", "motion": "turns SiO₄ groups"}, {"frequency_cm-1": 157, "symmetry": "Au (∥ b)", "relative_intensity": 2, "raman_active": false, "kinetic_energy": "Ca 66%, O 34%"}, {"frequency_cm-1": 173, "symmetry": "Bu (⊥ b)", "relative_intensity": 11, "raman_active": false, "kinetic_energy": "Ca 54%, O 44%"}, {"frequency_cm-1": 177, "symmetry": "Ag", "relative_intensity": null, "raman_active": true, "kinetic_energy": "Ca 53%, O 41%"}, {"frequency_cm-1": 193, "symmetry": "Au (∥ b)", "relative_intensity": 1, "raman_active": false, "kinetic_energy": "Ca 87%"}, {"frequency_cm-1": 210, "symmetry": "Ag", "relative_intensity": null, "raman_active": true, "kinetic_energy": "O 65%, Ca 22%"}, {"frequency_cm-1": 223, "symmetry": "Ag", "relative_intensity": null, "raman_active": true, "kinetic_energy": "O 69%, Si 31%", "motion": "shifts SiO₄ groups"}, {"frequency_cm-1": 242, "symmetry": "Au (∥ b)", "relative_intensity": 1, "raman_active": false, "kinetic_energy": "Ca 92%"}, {"frequency_cm-1": 250, "symmetry": "Bg", "relative_intensity": null, "raman_active": true, "kinetic_energy": "O 95%", "motion": "turns SiO₄ groups"}, {"frequency_cm-1": 250, "symmetry": "Bu (⊥ b)", "relative_intensity": 34, "raman_active": false, "kinetic_energy": "Ca 74%, O 21%"}, {"frequency_cm-1": 254, "symmetry": "Ag", "relative_intensity": null, "raman_active": true, "kinetic_energy": "O 50%, Ca 38%"}, {"frequency_cm-1": 260, "symmetry": "Bu (⊥ b)", "relative_intensity": 30, "raman_active": false, "kinetic_energy": "Ca 65%, O 33%"}, {"frequency_cm-1": 291, "symmetry": "Bg", "relative_intensity": null, "raman_active": true, "kinetic_energy": "O 62%, Si 23%, Ca 15%", "motion": "shifts SiO₄ groups"}, {"frequency_cm-1": 294, "symmetry": "Au (∥ b)", "relative_intensity": 56, "raman_active": false, "kinetic_energy": "Ca 54%, O 36%"}, {"frequency_cm-1": 305, "symmetry": "Bu (⊥ b)", "relative_intensity": 38, "raman_active": false, "kinetic_energy": "Ca 76%, O 20%"}, {"frequency_cm-1": 305, "symmetry": "Au (∥ b)", "relative_intensity": 5, "raman_active": false, "kinetic_energy": "O 60%, Ca 39%", "motion": "turns SiO₄ groups"}, {"frequency_cm-1": 311, "symmetry": "Bu (⊥ b)", "relative_intensity": 5, "raman_active": false, "kinetic_energy": "Ca 92%"}, {"frequency_cm-1": 336, "symmetry": "Bg", "relative_intensity": null, "raman_active": true, "kinetic_energy": "O 64%, Ca 34%", "motion": "turns SiO₄ groups"}, {"frequency_cm-1": 375, "symmetry": "Au (∥ b)", "relative_intensity": 0, "raman_active": false, "kinetic_energy": "O 94%", "motion": "bends SiO₄ groups"}, {"frequency_cm-1": 389, "symmetry": "Bg", "relative_intensity": null, "raman_active": true, "kinetic_energy": "O 99%", "motion": "bends SiO₄ groups"}, {"frequency_cm-1": 414, "symmetry": "Ag", "relative_intensity": null, "raman_active": true, "kinetic_energy": "O 99%", "motion": "bends SiO₄ groups"}, {"frequency_cm-1": 447, "symmetry": "Bu (⊥ b)", "relative_intensity": 2, "raman_active": false, "kinetic_energy": "O 95%", "motion": "bends SiO₄ groups"}, {"frequency_cm-1": 476, "symmetry": "Bu (⊥ b)", "relative_intensity": 6, "raman_active": false, "kinetic_energy": "O 63%, Si 32%", "motion": "bends SiO₄ groups"}, {"frequency_cm-1": 498, "symmetry": "Ag", "relative_intensity": null, "raman_active": true, "kinetic_energy": "O 74%, Si 25%", "motion": "bends SiO₄ groups"}, {"frequency_cm-1": 503, "symmetry": "Au (∥ b)", "relative_intensity": 22, "raman_active": false, "kinetic_energy": "O 70%, Si 26%", "motion": "bends SiO₄ groups"}, {"frequency_cm-1": 530, "symmetry": "Bu (⊥ b)", "relative_intensity": 22, "raman_active": false, "kinetic_energy": "O 69%, Si 30%", "motion": "bends SiO₄ groups"}, {"frequency_cm-1": 543, "symmetry": "Bg", "relative_intensity": null, "raman_active": true, "kinetic_energy": "O 81%", "motion": "bends SiO₄ groups"}, {"frequency_cm-1": 545, "symmetry": "Ag", "relative_intensity": null, "raman_active": true, "kinetic_energy": "O 72%, Si 26%", "motion": "bends SiO₄ groups"}, {"frequency_cm-1": 821, "symmetry": "Bu (⊥ b)", "relative_intensity": 43, "raman_active": false, "kinetic_energy": "O 77%, Si 23%", "motion": "stretches Si–O"}, {"frequency_cm-1": 825, "symmetry": "Ag", "relative_intensity": null, "raman_active": true, "kinetic_energy": "O 74%, Si 26%", "motion": "stretches Si–O"}, {"frequency_cm-1": 855, "symmetry": "Bu (⊥ b)", "relative_intensity": 59, "raman_active": false, "kinetic_energy": "O 70%, Si 30%", "motion": "stretches Si–O"}, {"frequency_cm-1": 858, "symmetry": "Ag", "relative_intensity": null, "raman_active": true, "kinetic_energy": "O 78%, Si 22%", "motion": "stretches Si–O"}, {"frequency_cm-1": 930, "symmetry": "Au (∥ b)", "relative_intensity": 100, "raman_active": false, "kinetic_energy": "O 58%, Si 42%", "motion": "stretches Si–O antisymmetrically"}, {"frequency_cm-1": 933, "symmetry": "Ag", "relative_intensity": null, "raman_active": true, "kinetic_energy": "O 60%, Si 40%", "motion": "stretches Si–O antisymmetrically"}, {"frequency_cm-1": 945, "symmetry": "Bu (⊥ b)", "relative_intensity": 75, "raman_active": false, "kinetic_energy": "O 64%, Si 35%", "motion": "stretches Si–O antisymmetrically"}, {"frequency_cm-1": 975, "symmetry": "Bg", "relative_intensity": null, "raman_active": true, "kinetic_energy": "O 56%, Si 44%", "motion": "stretches Si–O antisymmetrically"}]}}, "structure": {"cell": {"a": 5.308, "b": 6.992, "c": 5.472, "beta": 115.65}, "sites": [["Ca", "2a", 0, 0, 0], ["Ca", "2e", 0.2895, 0.25, 0.649], ["Si", "2e", 0.6474, 0.25, 0.3479], ["O", "2e", 0.3046, 0.25, 0.226], ["O", "2e", 0.7629, 0.25, 0.6823], ["O", "4f", 0.2406, 0.5618, 0.7463]], "relaxed_in": "r²SCAN", "starting_structure": "a calculated one from the Alexandria database"}, "ground_state": {"method": "r²SCAN", "program": "dft", "energy_above_hull_meV_per_atom": 35, "magnetic_order": "none"}, "notes_on_the_results": {"notes": ["No line or strength counts as a value, since the structure is unstable.", "The Born charges, as means over directions and each element's atoms, are 2.42 for Ca, 2.91 for Si and −1.94 for O. A line's dipole needn't follow from the mean Born charges, since their principal values run from −2.59 to −1.43 for O.", "An imaginary frequency means that in r²SCAN the crystal would distort along that vibration. Moving the atoms along the vibration at 74i cm⁻¹ would lower the space group to Pm.", "The remaining notes are on the crystal's structure and ground state.", "The crystal lies 35 meV per atom above another structure of this formula, a measured one (COD 9014595) in space group Pnma."]}, "run_times": {"this_property": ["r²SCAN DFPT Γ-point phonons, permittivity and Born charges with their ground state (14 atoms, 48 k-points, further k-points of its own for the field's response): 15 s on 16 vCPUs (AMD EPYC)."]}}